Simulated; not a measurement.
{"formula": "BaAgTeF", "space_group": "P4/nmm", "property": "surface energy and band edges", "of": {"face": "(1 0 1)", "termination": "Te, with AgF at 0.77 Å beneath it as cut"}, "method": {"name": "r²SCAN+rVV10 on a slab, with HSE06 for the band edges that are marked so", "program": "dft", "known_error": "In our tests on ten faces, ionisation energies were on average 0.4 eV off in HSE06 and 0.8 in r²SCAN, and up to 1.1 and 1.7 too low (MgO), and seven faces' affinities 0.3 and 0.4 eV off on average, and up to 0.9 and 1.2; the surface energy is untested."}, "notes": ["The band edges are the crystal's own, and leave out the face's states in the gap.", "The cut breaks 8.4 Ba–Te (3.58 Å), 4.2 Ag–Te (2.88 Å) and 4.2 Ba–F (2.66 Å) bonds per nm², besides 4.2 Ag–Ag (3.20 Å) contacts, for the two new faces together.", "The slab is bare and stoichiometric. A learned potential (PET-OMat) chose its cut and starting positions, from which r²SCAN+rVV10 relaxed it, with its middle held. A reconstruction may have been missed.", "The remaining notes are on the crystal's structure and ground state.", "r²SCAN+rVV10 puts Cu's and Ag's filled d levels too high, so such a compound's gap is typically 0.6 to 1.1 eV too narrow, and can close.", "With spin–orbit coupling a gap in r²SCAN+rVV10 is usually too narrow, so it needn't be nearer the real one than the gap without."], "values": {"surface_energy_J_per_m2": 0.64, "ionisation_energy_eV": 4.82, "electron_affinity_eV": 2.72, "ionisation_energy_hse06_eV": 5.08, "electron_affinity_hse06_eV": 2.56, "gap_at_face_eV": 1.61, "filled_surface_states_above_valence_top_eV": 0.48, "tensile_surface_stress_averaged_over_directions_N_per_m": 0.3, "outer_atoms_move_out_from_slab_middle_A": {"Te": 0.06}}, "structure": {"origin_choice": 2, "cell": {"a": 4.529, "c": 9.544}, "sites": [["Ag", "2a", 0.75, 0.25, 0], ["Ba", "2c", 0.25, 0.25, 0.3538], ["Te", "2c", 0.25, 0.25, 0.8129], ["F", "2b", 0.75, 0.25, 0.5]], "relaxed_in": "r²SCAN+rVV10", "starting_structure": "a calculated one from the Materials Project", "slab": {"atoms": 40, "thickness_A": 20.5, "surface_cell": {"a": 4.53, "b": 10.56, "gamma": 90.0}}}, "ground_state": {"method": "r²SCAN+rVV10", "program": "dft", "energy_above_hull_meV_per_atom": 0, "magnetic_order": "none"}, "notes_on_the_results": {"notes": ["The values leave out spin–orbit coupling, which takes the crystal's gap from 2.09 to 1.89 eV, and can move both band edges.", "Another cut of this face gives 0.63 J/m²."]}, "run_times": {"this_property": ["The learned potential PET-OMat, first guess at the structure, which DFT may not use (8 atoms): 11 s on 4 vCPUs (AMD EPYC).", "The learned potential PET-OMat, screening and relaxations of candidate slabs, 3 runs (at most 128 atoms): from 30 s (1 face) to 4.0 min (12 faces) on 16 vCPUs (AMD EPYC), summing to 5.1 min.", "r²SCAN+rVV10 relaxation in a fixed cell, 2 runs (8 k-points, cell with vacuum, 6 steps): 69 s (24 atoms) and 2.9 min (32 atoms) on 4 vCPUs (Intel Xeon).", "r²SCAN+rVV10 relaxation in a fixed cell, 6 runs (8 k-points, cell with vacuum): from 32 s (48 atoms, 5 steps) to 76 s (40 atoms, 6 steps) on 16 vCPUs, summing to 4.2 min.", "r²SCAN+rVV10 single point, 9 runs: from 5 s (8 atoms, 80 k-points) to 2.8 min (32 atoms, 10 k-points, cell with vacuum) on 4 vCPUs, summing to 6.7 min.", "r²SCAN+rVV10 single point, 6 runs (cell with vacuum): from 14 s (24 atoms, 10 k-points) to 34 s (40 atoms, 10 k-points) on 16 vCPUs (Intel Xeon), summing to 2.6 min.", "r²SCAN+rVV10 single point with band energies (48 atoms, 10 k-points, bands at 18 k-points, cell with vacuum): 5 s on one H100 GPU.", "r²SCAN+rVV10 single point with band energies (8 atoms, 75 k-points, bands at 1 k-point): 5 s on 4 vCPUs (AMD EPYC 9R45).", "r²SCAN+rVV10 single point with band energies, 3 runs (40 atoms, bands at 18 k-points, cell with vacuum): from 45 s to 66 s (both of those: 10 k-points) on 16 vCPUs (Intel Xeon), summing to 2.7 min.", "HSE06 single point with band energies (8 atoms, 75 k-points, bands at 2 k-points): 25 s on 16 vCPUs (Intel Xeon).", "HSE06 single point, 4 runs (cell with vacuum): from 44 s to 99 s (both of those: 24 atoms, 6 k-points) on 16 vCPUs (Intel Xeon), summing to 4.8 min.", "Together these used 6.0 vCPU-hours and 5 s of an H100.", "These runs were for 4 cuts of its faces together."]}}